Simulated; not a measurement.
{"formula": "MgCu5In2", "space_group": "P4/mmm", "property": "Bader charges", "method": {"name": "r²SCAN, with Bader's analysis of the density", "program": "our DFT code", "known_error": "In our tests on over 100 crystals, our DFT code's and VASP's mean charges of an element differed by 0.01 e in the median, and by about 0.3 e at most, in perchlorates, where our DFT code's match a calculation with all the electrons."}, "notes": ["Sites are numbered by element in the order of the structure's list, and are given only where an element's atoms differ by 0.05 e or more.", "A Bader charge is not an oxidation state: in a salt it's usually smaller, and in an alloy it also counts how the atoms share the space.", "Our own script averages the atoms' charges, and gives any maximum of the density on a bond between two like atoms of a non-metal or metalloid to those atoms.", "Electrons between the atoms, as in an electride, count as an atom's unless the density has a maximum there."], "values": {"mean_charges_e": {"Mg": 1.59, "Cu": -0.33, "In": 0.04}, "charges_of_unlike_sites_e": {"Cu1": -0.02, "Cu2": -0.41, "In1": 0.13, "In2": -0.06}, "mean_basin_volumes_Å3": {"Mg": 5.6, "Cu": 14.9, "In": 18.8}}, "structure": {"cell": {"a": 4.368, "c": 6.178}, "sites": [["Mg", "1a", 0, 0, 0], ["Cu", "1d", 0.5, 0.5, 0.5], ["Cu", "4i", 0, 0.5, 0.2653], ["In", "1b", 0, 0, 0.5], ["In", "1c", 0.5, 0.5, 0]], "relaxed_in": "r²SCAN", "starting_structure": "a calculated one from the Open Quantum Materials Database"}, "ground_state": {"method": "r²SCAN", "program": "our DFT code", "energy_above_hull_meV_per_atom": 80, "magnetic_order": "none"}, "run_times": {"this_property": ["Our DFT code, r²SCAN single point with Bader charges (8 atoms, 720 k-points): 24 s on 4 vCPUs (AMD EPYC)."]}}